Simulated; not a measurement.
{"formula": "NaNpW2O8", "space_group": "I-4", "property": "relaxed structure and formation energy", "method": {"name": "r²SCAN", "program": "dft", "known_error": "On compounds of Pa to Cm in our tests, with or without rVV10, it missed over 50 measured formation enthalpies by 0.07 to 0.08 eV per atom and 147 volumes by 2.2% on average."}, "notes": ["A learned potential took the relaxation's first steps, and DFT finished it. No distortion of lower symmetry was looked for, except any that an order of spins or orbitals brings, so the crystal may be unstable against one.", "The values with spin–orbit coupling rest on a further run, with no atom moved and the spins started along c. All the others leave it out. With Pa to Cm we haven't tested the coupling's effect on the formation energy against measurement, and it can differ much between functionals and between programs.", "The hull is built from a list of measured and predicted phases of these elements, in the same method. Most of those were relaxed by a learned potential and then loosely by DFT, which in a few left the potential's cell as it was.", "In our tests the cohesive energies of 22 transition metals missed by 0.4 eV per atom on average, and a compound carries its elements' errors in proportion.", "In our tests the cohesive energies of Th to Cm missed by up to 1 eV per atom.", "A label such as W1 counts that element's sites, in the structure's order.", "The formation energy is relative to bcc Na, α-Np, bcc W and O₂ molecules.", "Our list of phases has no other structure of this formula, so none was compared.", "A partly filled 5f shell has several states in r²SCAN, and a calculation can end in one that is up to 0.1 eV per atom above the lowest, with another gap and another ranking of the magnetic orders.", "The moments on neptunium are the spins alone, without the orbital moment, which opposes the spin and is usually as large or larger. The real moments on neptunium, and their order, may be quite different, or they may vanish.", "Neptunium has no stable isotope, so this crystal is radioactive.", "Its gap is called direct or indirect in the zone of the magnetic cell, which is twice as large as the crystal's primitive cell and folds its bands. r²SCAN puts the filled 5f levels of neptunium too high and the empty ones too low, so the real gap may be much wider than r²SCAN's, as it was by 1.5 to 2 eV in our tests of three dioxides.", "With spin–orbit coupling a gap in r²SCAN is usually too narrow, so it needn't be nearer the real one than the gap without.", "r²SCAN can choose the wrong magnetic order, or give one to a crystal that really has none."], "caution": "Some of these results are doubtful; see the notes after them.", "values": {"formation_energy_eV_per_atom": -2.666, "energy_above_hull_meV_per_atom": 11, "cohesive_energy_eV_per_atom": 6.34, "band_gap_eV": 1.29, "gap_is_direct": false, "least_direct_gap_eV": 1.32, "density_g_per_cm3": 7.77, "volume_Å3_per_atom": 13.45, "magnetic_order": "antiferromagnetic", "kind_of_order_is_decided_in_this_method": true, "net_moment_μB_per_formula_unit": 0.0, "formation_energy_with_spin_orbit_eV_per_atom": -2.639, "band_gap_with_spin_orbit_eV": 1.01, "dimensions_of_bonding": 3, "is_polar": false, "nearest_neighbours_Å": {"W–O": 1.79, "Np–O": 2.45, "Na–O": 2.5}, "neighbours": {"Na": "8 O (4 at 2.50 and 4 at 2.55 Å) [NaO₈ triangular dodecahedron]", "Np": "8 O (4 at 2.45 and 4 at 2.48 Å) [NpO₈ triangular dodecahedron]", "W1": "4 O at 1.79 Å [WO₄ tetrahedron]", "W2": "4 O at 1.79 Å [WO₄ tetrahedron, angles 107 to 115°]", "O1": "1 W at 1.79 Å, 1 Np at 2.45 Å and 1 Na at 2.55 Å", "O2": "1 W at 1.79 Å, 1 Np at 2.48 Å and 1 Na at 2.50 Å"}, "shortest_distances_of_other_pairs_Å": {"Na–W": 3.75, "Np–W": 3.75, "Na–Np": 3.9, "W–W": 3.9}, "lowest_mixture_of_other_formulas": [{"formula": "NaW2O6", "space_group": "I4/mmm", "share_of_atoms": 0.75, "formation_energy_eV_per_atom": -2.339, "structure_is_from": "the Materials Project"}, {"formula": "NpO2", "space_group": "Fm-3m", "share_of_atoms": 0.25, "formation_energy_eV_per_atom": -3.689, "structure_is_from": "the Materials Project"}], "energy_above_that_mixture_meV_per_atom": 11}, "structure": {"cell": {"a": 5.31, "c": 11.45}, "sites": [["Na", "2a", 0, 0, 0], ["Np", "2c", 0, 0.5, 0.25], ["W", "2b", 0, 0, 0.5], ["W", "2d", 0, 0.5, 0.75], ["O", "8g", 0.1467, 0.237, 0.4121], ["O", "8g", 0.1562, 0.7386, 0.8335]], "relaxed_in": "r²SCAN", "before_relaxation": {"source": "a calculated one from the Open Quantum Materials Database", "space_group": "I-4", "cell": {"a": 5.285, "c": 11.388}, "sites": [["Na", "2a", 0, 0, 0], ["Np", "2c", 0, 0.5, 0.25], ["W", "2b", 0, 0, 0.5], ["W", "2d", 0, 0.5, 0.75], ["O", "8g", 0.1553, 0.2374, 0.4119], ["O", "8g", 0.1585, 0.74, 0.8358]]}}, "notes_on_the_results": {"notes": ["Through its 8 O, Na shares edges with 4 Np, and corners with 8 W. Through its 8 O, Np shares edges with 4 Na, and corners with 8 W. Through its 4 O, each W shares corners with 4 Na and 4 Np.", "In its magnetic order, a distortion strains the crystal by up to 0.4% and shifts atoms by up to 0.02 Å, which is averaged out in the structure that is given."]}, "run_times": {"relaxation_and_ground_state": ["The learned potential PET-OMat, first guess at the structure, which DFT may not use (12 atoms): 10 s on 4 vCPUs (AMD EPYC).", "r²SCAN single point, 4 runs (12 atoms, spin-polarised): from 50 s (128 k-points, light settings) to 2.4 min (256 k-points) on 4 vCPUs (Intel Xeon), summing to 6.3 min.", "r²SCAN single point, 4 runs (24 atoms, spin-polarised): from 27 s (64 k-points, light settings) to 65 s (128 k-points) on 16 vCPUs (Intel Xeon), summing to 3.2 min.", "r²SCAN relaxation, 2 runs (spin-polarised): 72 s (12 atoms, 128 k-points, 6 steps) and 2.6 min (24 atoms, 36 k-points, 8 steps) on 16 vCPUs (Intel Xeon).", "r²SCAN single point with band energies, 3 runs (24 atoms, spin-polarised): from 24 s (3×3×3 k-mesh, bands at 11 k-points) to 2.7 min (128 k-points, bands at 76 k-points) on 16 vCPUs, summing to 4.7 min.", "r²SCAN+SOC single point with band energies, 2 runs (24 atoms, 3×3×3 k-mesh): 4.5 min (bands at 11 k-points) and 18 min (with a search for the band edges over many further k-points) on 16 vCPUs (Intel Xeon).", "Together these used 9.4 vCPU-hours."]}}